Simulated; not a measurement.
{"formula": "KAg2Br3", "space_group": "Pmmn", "property": "band gap", "method": {"name": "HSE06, without phonons or spin–orbit coupling, but for the values that name the coupling", "program": "dft", "known_error": "In our tests on 80 compounds of Cu or Ag, HSE06 missed the measured gap by 0.35 eV on average, and was usually too narrow."}, "notes": ["Coordinates of k are in the reciprocal axes of the conventional cell."], "values": {"band_gap_eV": 2.91, "gap_type": "indirect", "valence_top_at": "zone-boundary point k = (0.5, 0.5, 0.5)", "conduction_bottom_at": "Γ", "least_direct_gap_eV": 3.39, "least_direct_gap_at": "Γ", "band_gap_with_spin_orbit_eV": 2.89}, "structure": {"origin_choice": 2, "cell": {"a": 6.058, "b": 12.872, "c": 4.313}, "sites": [["K", "2a", 0.25, 0.25, 0.241], ["Ag", "4e", 0.25, 0.5726, 0.2325], ["Br", "2b", 0.25, 0.75, 0.5475], ["Br", "4e", 0.25, 0.0606, 0.7592]], "relaxed_in": "r²SCAN+rVV10", "starting_structure": "a calculated one from the Alexandria database"}, "ground_state": {"method": "r²SCAN+rVV10", "program": "dft", "energy_above_hull_meV_per_atom": 33, "band_gap_eV": 2.08, "magnetic_order": "none"}, "notes_on_the_results": {"notes": ["The gap with spin–orbit coupling is HSE06's, less the 0.02 eV that the coupling takes from the gap in r²SCAN on this structure."]}, "run_times": {"this_property": ["HSE06 single point with band energies (12 atoms, 30 k-points, bands at 5 k-points): 15 s on 16 vCPUs (Intel Xeon).", "r²SCAN single point, 2 runs (12 atoms): 9 s (30 k-points) and 23 s (120 k-points) on 4 vCPUs (Intel Xeon).", "r²SCAN single point with band energies (12 atoms, 30 k-points, bands at 73 k-points): 6 s on 16 vCPUs (AMD EPYC).", "r²SCAN single point with band energies, 4 runs (12 atoms, 30 k-points): from 10 s (bands at 15 k-points) to 14 s (bands at 11 k-points) on 4 vCPUs (Intel Xeon), summing to 45 s.", "r²SCAN+SOC single point with band energies (12 atoms, 30 k-points, with a search for the band edges over many further k-points): 22 s on 16 vCPUs (Intel Xeon).", "Together these used 17 vCPU-minutes.", "Of these, the runs added for a study of the band edges with spin–orbit coupling (methods run: r²SCAN, r²SCAN+SOC) used 13 vCPU-minutes.", "A calculation may also rest on runs that weren't added for it."]}}